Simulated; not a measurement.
{"series": "elimination from an adsorbed fragment, as the cover of the other sites changes (reaction: SiH₂* → Si* + H₂(g); crystal: Ge; face: (001)-2×1; bridging the two atoms of one dimer (Ge and Ge))", "what_changes": "the cover of the other sites", "about": "These values are gathered from the members' own records, and the series may have further members that aren't given here. A pair of members is compared in the methods that have both. The methods disagree on it if two put it in opposite orders, each by more than any stated margin, and it's otherwise too close to tell if one is within that margin. Signs are counted likewise. A percentage is null where the mean size is within the margin. Agreement between methods doesn't show that they're right.", "quantities": [{"quantity": "the largest rise on the whole way from the reactants to the products, any desorption included, in eV", "methods_and_checks": [{"for": ["H"], "about": "Plane-wave PAW DFT on slabs in the DFT code, with no zero-point terms. A learned potential proposed the structures, r²SCAN+rVV10 converged them, and any other method is a single point on those. This sort of step hasn't been checked against measurements. Where 17 of our saddles' energies from the gas were set against experiments, mostly for small molecules on silicon and metals, r²SCAN+rVV10 was off by 0.38 eV on average (70% of their mean size), and too low in 16. On the same structures the error was 0.30 eV (55%) in rev-vdW-DF2, 0.28 eV (51%) in RPBE. RPBE has no dispersion term, so can put a state that dispersion binds, as it does a large adsorbed molecule, far too high. The methods' agreement is therefore also counted without it. A value “on a cluster” is a hybrid's on the slab, corrected to the named method on a cluster that is cut from it, and so isn't independent of that hybrid's."}, {"for": ["none"], "about": "Plane-wave PAW DFT on slabs in the DFT code, with no zero-point terms. A learned potential proposed the structures, r²SCAN+rVV10 converged them, and any other method is a single point on those. This sort of step hasn't been checked against measurements. Where 17 of our saddles' energies from the gas were set against experiments, mostly for small molecules on silicon and metals, r²SCAN+rVV10 was off by 0.38 eV on average (70% of their mean size), and too low in 16. On the same structures the error was 0.30 eV (55%) in rev-vdW-DF2, 0.28 eV (51%) in RPBE. RPBE has no dispersion term, so can put a state that dispersion binds, as it does a large adsorbed molecule, far too high. The methods' agreement is therefore also counted without it."}], "members": [{"member": "H", "note": "Its own record lists a doubt. One of its bonds parts where no saddle was located, so its value may be too low.", "r²SCAN+rVV10": 1.78, "CCSD(T) on a cluster": 1.84, "HSE06-D3(BJ)": 1.73, "rev-vdW-DF2": 1.62, "RPBE": 1.67, "ωB97M-V on a cluster": 1.78}, {"member": "none", "note": "Its own record lists a doubt. One of its bonds parts where no saddle was located, so its value may be too low.", "r²SCAN+rVV10": 1.73, "HSE06-D3(BJ)": 1.69, "rev-vdW-DF2": 1.57, "RPBE": 1.61}], "agreement": {"margin": 0.03, "all methods but CCSD(T) on a cluster and RPBE and ωB97M-V on a cluster": {"on_each_member's_sign": {"agree": 2, "disagree": 0}, "on_each_pair's_order": {"agree": 1, "disagree": 0}}, "all methods": {"on_each_member's_sign": {"agree": 2, "disagree": 0}, "on_each_pair's_order": {"agree": 1, "disagree": 0}}, "HSE06-D3(BJ) against r²SCAN+rVV10": {"on_each_member's_sign": {"agree": 2, "disagree": 0}, "on_each_pair's_order": {"agree": 1, "disagree": 0}, "mean_difference": -0.045, "mean_absolute_difference_as_percent_of_the_mean_size": 2.6, "mean_absolute_difference_in_changes_between_members_as_percent_of_their_mean_size": 20.0}, "rev-vdW-DF2 against r²SCAN+rVV10": {"on_each_member's_sign": {"agree": 2, "disagree": 0}, "on_each_pair's_order": {"agree": 1, "disagree": 0}, "mean_difference": -0.16, "mean_absolute_difference_as_percent_of_the_mean_size": 9.1, "mean_absolute_difference_in_changes_between_members_as_percent_of_their_mean_size": 0.0}, "RPBE against r²SCAN+rVV10": {"on_each_member's_sign": {"agree": 2, "disagree": 0}, "on_each_pair's_order": {"agree": 1, "disagree": 0}, "mean_difference": -0.115, "mean_absolute_difference_as_percent_of_the_mean_size": 6.6, "mean_absolute_difference_in_changes_between_members_as_percent_of_their_mean_size": 20.0}}}, {"quantity": "the reaction energy, in eV", "methods_and_checks": [{"for": ["H"], "about": "Plane-wave PAW DFT on slabs in the DFT code, with no zero-point terms. A learned potential proposed the structures, r²SCAN+rVV10 converged them, and any other method is a single point on those. This sort of step hasn't been checked against measurements. Where 17 of our saddles' energies from the gas were set against experiments, mostly for small molecules on silicon and metals, r²SCAN+rVV10 was off by 0.38 eV on average (70% of their mean size), and too low in 16. On the same structures the error was 0.30 eV (55%) in rev-vdW-DF2, 0.28 eV (51%) in RPBE. RPBE has no dispersion term, so can put a state that dispersion binds, as it does a large adsorbed molecule, far too high. The methods' agreement is therefore also counted without it. A value “on a cluster” is a hybrid's on the slab, corrected to the named method on a cluster that is cut from it, and so isn't independent of that hybrid's."}, {"for": ["none"], "about": "Plane-wave PAW DFT on slabs in the DFT code, with no zero-point terms. A learned potential proposed the structures, r²SCAN+rVV10 converged them, and any other method is a single point on those. This sort of step hasn't been checked against measurements. Where 17 of our saddles' energies from the gas were set against experiments, mostly for small molecules on silicon and metals, r²SCAN+rVV10 was off by 0.38 eV on average (70% of their mean size), and too low in 16. On the same structures the error was 0.30 eV (55%) in rev-vdW-DF2, 0.28 eV (51%) in RPBE. RPBE has no dispersion term, so can put a state that dispersion binds, as it does a large adsorbed molecule, far too high. The methods' agreement is therefore also counted without it."}], "members": [{"member": "H", "note": "Its own record lists a doubt.", "r²SCAN+rVV10": 1.5, "CCSD(T) on a cluster": 1.37, "HSE06-D3(BJ)": 1.46, "rev-vdW-DF2": 1.14, "RPBE": 1.1, "ωB97M-V on a cluster": 1.46}, {"member": "none", "note": "Its own record lists a doubt.", "r²SCAN+rVV10": 1.41, "HSE06-D3(BJ)": 1.36, "rev-vdW-DF2": 1.02, "RPBE": 0.96}], "agreement": {"margin": 0.03, "all methods but CCSD(T) on a cluster and RPBE and ωB97M-V on a cluster": {"on_each_member's_sign": {"agree": 2, "disagree": 0}, "on_each_pair's_order": {"agree": 1, "disagree": 0}}, "all methods": {"on_each_member's_sign": {"agree": 2, "disagree": 0}, "on_each_pair's_order": {"agree": 1, "disagree": 0}}, "HSE06-D3(BJ) against r²SCAN+rVV10": {"on_each_member's_sign": {"agree": 2, "disagree": 0}, "on_each_pair's_order": {"agree": 1, "disagree": 0}, "mean_difference": -0.045, "mean_absolute_difference_as_percent_of_the_mean_size": 3.1, "mean_absolute_difference_in_changes_between_members_as_percent_of_their_mean_size": 11.1}, "rev-vdW-DF2 against r²SCAN+rVV10": {"on_each_member's_sign": {"agree": 2, "disagree": 0}, "on_each_pair's_order": {"agree": 1, "disagree": 0}, "mean_difference": -0.375, "mean_absolute_difference_as_percent_of_the_mean_size": 25.8, "mean_absolute_difference_in_changes_between_members_as_percent_of_their_mean_size": 33.3}, "RPBE against r²SCAN+rVV10": {"on_each_member's_sign": {"agree": 2, "disagree": 0}, "on_each_pair's_order": {"agree": 1, "disagree": 0}, "mean_difference": -0.425, "mean_absolute_difference_as_percent_of_the_mean_size": 29.2, "mean_absolute_difference_in_changes_between_members_as_percent_of_their_mean_size": 55.6}}}]}